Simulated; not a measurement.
{"formula": "Y5Pd2In4", "space_group": "Pbam", "property": "surface energy and work function", "of": {"face": "(1 0 0)", "termination": "Y, with In at 0.25 Å beneath it as cut"}, "method": {"name": "r²SCAN on a slab", "program": "dft", "known_error": "In our r²SCAN tests, work functions were 0.2 eV too low on average and up to 0.7 (37 faces of 16 crystals), and five elements' mean surface energies within 21% of measurement; compounds' are untested."}, "notes": ["The surface stress is rough: in our test on one face of a metal, it went from 0.8 to 1.9 N/m with the mesh and the thickness.", "The cut parts a slightly buckled plane of atoms, and a face that ends in the whole plane can have very different values.", "The slab is bare and stoichiometric. A learned potential (PET-OMat) chose its cut and starting positions, from which r²SCAN relaxed it. A reconstruction may have been missed, and no other thickness was tried."], "structure": {"cell": {"a": 8.063, "b": 18.204, "c": 3.655}, "sites": [["Y", "2a", 0, 0, 0], ["Y", "4g", 0.117, 0.4171, 0], ["Y", "4g", 0.241, 0.2193, 0], ["Pd", "4h", 0.0248, 0.3044, 0.5], ["In", "4h", 0.0786, 0.8497, 0.5], ["In", "4h", 0.2096, 0.5688, 0.5]], "relaxed_in": "r²SCAN", "starting_structure": "a calculated one from the Materials Project", "slab": {"atoms": 44, "thickness_A": 16.1, "surface_cell": {"a": 3.65, "b": 18.2, "gamma": 90.0}}}, "values": {"surface_energy_J_per_m2": 1.29, "work_function_eV": 3.57, "tensile_surface_stress_averaged_over_directions_N_per_m": 1.3, "outer_atoms_move_out_from_slab_middle_A": {"Y": -0.46}}, "ground_state": {"method": "r²SCAN", "program": "dft", "energy_above_hull_meV_per_atom": 0, "magnetic_order": "none"}, "notes_on_the_results": {"notes": ["The cut breaks 24.0 Y–In (3.22 to 3.33 Å), 6.0 Y–Pd (2.96 Å), 3.0 In–In (3.33 Å), 3.0 Pd–In (3.30 Å) and 3.0 Y–Y (3.44 Å) bonds per nm², for the two new faces together.", "Another cut of this face gives 1.2 J/m²."]}, "run_times": {"this_property": ["The learned potential PET-OMat, first guess at the structure, which DFT may not use (22 atoms): 8 s on 4 vCPUs (AMD EPYC).", "The learned potential PET-OMat, screening and relaxations of candidate slabs, 4 runs (at most 112 atoms): from 44 s (1 face) to 3.5 min (14 faces) on 16 vCPUs, summing to 6.3 min.", "r²SCAN relaxation in a fixed cell, 6 runs (cell with vacuum): from 58 s (22 atoms, 50 k-points, 5 steps) to 2.2 min (44 atoms, 20 k-points, 6 steps) on 16 vCPUs (AMD EPYC), summing to 10 min.", "r²SCAN single point, 10 runs: from 20 s (22 atoms, 405 k-points) to 1.7 min (44 atoms, 45 k-points, cell with vacuum) on 16 vCPUs (AMD EPYC), summing to 11 min.", "Together these used 7.3 vCPU-hours.", "These runs were for 6 cuts of its faces together."]}}